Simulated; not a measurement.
{"formula": "SrCaPb2Cl8", "space_group": "P2/m", "property": "relaxed structure and formation energy", "method": {"name": "r²SCAN+rVV10", "program": "dft"}, "notes": ["A learned potential took the relaxation's first steps, and DFT finished it. No distortion of lower symmetry was looked for, except any that an order of spins or orbitals brings, so the crystal may be unstable against one.", "The values with spin–orbit coupling rest on a further run, with no atom moved. All the others leave it out. In our tests on four compounds of Pb, formation energies lay 0.12 eV per atom below measured enthalpies on average without the coupling, and 0.03 below with it.", "The hull is built from a list of measured and predicted phases of these elements, in the same method. Most of those were relaxed by a learned potential and then loosely by DFT, which in a few left the potential's cell as it was.", "Without spin–orbit coupling, which lowers free atoms of Tl, Pb, Bi and Po, the cohesive energy is too high.", "A label such as Cl1 counts that element's sites, in the structure's order.", "Our list of phases has no other structure of this formula, so none was compared.", "Without spin–orbit coupling, the gap in r²SCAN+rVV10 of a halide of Tl or Pb is typically about 10% too narrow.", "With spin–orbit coupling a gap in r²SCAN+rVV10 is usually too narrow, so it needn't be nearer the real one than the gap without."], "values": {"formation_energy_eV_per_atom": -2.103, "energy_above_hull_meV_per_atom": 64, "cohesive_energy_eV_per_atom": 3.84, "band_gap_eV": 3.91, "gap_is_direct": true, "least_direct_gap_eV": 3.91, "density_g_per_cm3": 3.74, "volume_Å3_per_atom": 30.53, "magnetic_order": "none", "formation_energy_with_spin_orbit_eV_per_atom": -2.05, "band_gap_with_spin_orbit_eV": 3.31, "least_direct_gap_with_spin_orbit_eV": 3.31, "dimensions_of_bonding": 3, "is_polar": false, "nearest_neighbours_Å": {"Ca–Cl": 2.74, "Sr–Cl": 2.87, "Pb–Cl": 2.89}, "neighbours": {"Sr": "6 Cl (2 at 2.87 and 4 at 2.90 Å) [SrCl₆ octahedron, angles 77 to 103°]", "Ca": "6 Cl at 2.74 Å [CaCl₆ octahedron, angles 82 to 98°]", "Pb": "6 Cl at 2.89 Å [PbCl₆ octahedron, angles 80 to 97°]", "Cl1": "1 Sr at 2.87 Å and 2 Pb at 2.89 Å", "Cl2": "1 Ca at 2.74 Å and 2 Pb at 2.89 Å", "Cl3": "1 Ca at 2.74 Å, 1 Pb at 2.89 Å and 1 Sr at 2.90 Å"}, "lowest_mixture_of_other_formulas": [{"formula": "PbCl2", "space_group": "Pnma", "share_of_atoms": 0.5, "formation_energy_eV_per_atom": -1.464, "structure_is_from": "the Materials Project"}, {"formula": "CaCl2", "space_group": "Pbca", "share_of_atoms": 0.25, "formation_energy_eV_per_atom": -2.808, "structure_is_by_analogy": true}, {"formula": "SrCl2", "space_group": "Pnma", "share_of_atoms": 0.25, "formation_energy_eV_per_atom": -2.932, "structure_is_by_analogy": true}], "energy_above_that_mixture_meV_per_atom": 64}, "structure": {"cell": {"a": 6.468, "b": 8.672, "c": 6.531, "beta": 90.12}, "sites": [["Sr", "1a", 0, 0, 0], ["Ca", "1b", 0, 0.5, 0], ["Pb", "2l", 0.5, 0.2557, 0.5], ["Cl", "2m", 0.2512, 0, 0.6387], ["Cl", "2n", 0.2408, 0.5, 0.6553], ["Cl", "4o", 0.2404, 0.2616, 0.1402]], "relaxed_in": "r²SCAN+rVV10", "before_relaxation": {"source": "a calculated one from the Alexandria database", "space_group": "P2/m", "cell": {"a": 6.574, "b": 8.805, "c": 6.758, "beta": 90.36}, "sites": [["Sr", "1a", 0, 0, 0], ["Ca", "1b", 0, 0.5, 0], ["Pb", "2l", 0.5, 0.2555, 0.5], ["Cl", "2m", 0.2732, 0, 0.6634], ["Cl", "2n", 0.2628, 0.5, 0.6778], ["Cl", "4o", 0.2205, 0.2611, 0.1613]]}}, "notes_on_the_results": {"notes": ["Through its 6 Cl, Sr shares edges with 2 Ca, and corners with 8 Pb. Through its 6 Cl, Ca shares edges with 2 Sr, and corners with 8 Pb. Through its 6 Cl, Pb shares edges with 2 Pb, and corners with 4 Sr and 4 Ca.", "The formation energy is relative to fcc Sr (ferromagnetic in r²SCAN+rVV10, unlike the real metal; the moments lower that metal by about 8 meV per Sr atom), fcc Ca, fcc Pb and Cl₂ molecules.", "The CaCl₂ in the mixture lies 10 meV per atom below a measured form, which is in space group Pnnm (COD 1011280).", "The SrCl₂ in the mixture lies 9 meV per atom below a measured form, which is in space group Fm-3m (COD 1541509).", "No moments survive from a start with parallel spins.", "The band gap is direct, at the zone-boundary point k = (0.5, 0, 0). Here k is in the reciprocal axes of the conventional cell."], "on_the_method": {"known_error": "On compounds with a large volume per atom in our tests, it missed measured formation enthalpies by 0.06 eV per atom and volumes by 1.7% on average. Its competing phases and elements may have used any of our builds. Put on one zero, their energies agreed within 0.13 meV per atom in nine of ten, but about one magnetic run in fifty ended in another state."}}, "run_times": {"relaxation_and_ground_state": ["The learned potential PET-MAD, first guess at the structure, which DFT may not use (12 atoms): 14 s on 4 vCPUs (Intel Xeon).", "r²SCAN+rVV10 single point, 2 runs (12 atoms): 18 s (3×3×3 k-mesh) and 25 s (36 k-points, spin-polarised) on 4 vCPUs (Intel Xeon).", "r²SCAN+rVV10 single point (12 atoms, 96 k-points): 11 s on 16 vCPUs (Intel Xeon).", "r²SCAN+rVV10 relaxation (12 atoms, 36 k-points, 5 steps): 13 s on 16 vCPUs (Intel Xeon).", "r²SCAN+rVV10 single point with band energies (12 atoms, 36 k-points, bands at 88 k-points): 17 s on 16 vCPUs (Intel Xeon).", "r²SCAN+rVV10 single point with band energies, 2 runs (12 atoms, 36 k-points): 19 s (bands at 17 k-points) and 30 s (bands at 20 k-points) on 4 vCPUs (Intel Xeon).", "r²SCAN+rVV10+SOC single point with band energies, 2 runs (12 atoms, 3×3×3 k-mesh): 20 s (bands at 12 k-points) and 20 s (with a search for the band edges over many further k-points) on 16 vCPUs (Intel Xeon).", "Together these used 29 vCPU-minutes."]}}